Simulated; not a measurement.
{"formula": "HfFeIrSn", "space_group": "F-43m", "property": "Mössbauer parameters", "of": {"nucleus": "193Ir"}, "method": {"name": "r²SCAN", "program": "dft", "known_error": "These runs use the DFT code's usual PAW data, as the ground state did."}, "notes": ["The hyperfine field rests on the calculated magnetic order, leaves out its orbital and dipolar parts, which can be as large, and isn't given as a value. It has hardly been tested at this nucleus, and may be several times off.", "Spin–orbit coupling is left out, which can move the gradients at and beside Hf, Ir and Sn. In our tests it moved some heavy elements' by next to nothing, and Bi's in Bi₂Se₃ by over half.", "The gradients are those of the magnetic state, whose order, uneven filling of the orbitals or slight distortion can give a site a gradient or an asymmetry that the structure's symmetry forbids.", "The remaining notes are on the crystal's structure and ground state.", "r²SCAN puts the magnetic metals Cr, Fe and Co too low in energy beside many of their compounds, so one that has been made can seem unstable, most of all where that element is among its competing phases.", "r²SCAN can give a metal moments that are too large, or that the real one lacks, and can choose the wrong order."], "caution": "The crystal's structure or ground state is in some doubt; see the notes after the results.", "structure": {"cell": {"a": 6.401}, "sites": [["Hf", "4a", 0, 0, 0], ["Fe", "4c", 0.25, 0.25, 0.25], ["Ir", "4d", 0.75, 0.75, 0.75], ["Sn", "4b", 0.5, 0.5, 0.5]], "relaxed_in": "r²SCAN", "starting_structure": "a calculated one from the Open Quantum Materials Database"}, "values": {"sites": {"Ir": {"isomer_shift_mm_per_s": 0.22, "quadrupole_splitting_mm_per_s": -0.13, "Vzz_1e21_V_per_m2": -0.86, "asymmetry": 0, "Vzz_axis": "along ⟨100⟩", "contact_hyperfine_field_T": null}}}, "ground_state": {"method": "r²SCAN", "program": "dft", "energy_above_hull_meV_per_atom": 135, "magnetic_order": "antiferromagnetic"}, "notes_on_the_results": {"notes": ["The parameters are for atoms at rest. Velocities are for the γ ray of 73 keV. The splitting has the sign of eQVzz, for the ground level's tabulated quadrupole moment Q of +751 mb (Stone, IAEA, INDC(NDS)-0833, 2021).", "At Ir the calculation gives a contact hyperfine field of size 3.2 T.", "By Löwdin's projections in the DFT code, Ir's d orbitals hold 8.13 electrons, and dxy + dx²−y² − (dxz + dyz)/2 − dz² is −0.01, with z along the axis of Vzz. These counts move charge from anions to cations, so they compare only between sites with like neighbours, and to about 0.03 electron. A positive imbalance makes Vzz more positive, but uneven p orbitals, which aren't counted, often outweigh it.", "The isomer shift is against Ir metal, from the density at the nucleus by a straight line that is fitted to the measured shifts of 7 sites. So few sites make the known error itself unsure, and five of them are complex ions, which we calculated in salts of our own choice.", "The structure's symmetry would allow no gradient at Ir, but the magnetic order, or a distortion too slight to be shown, breaks that symmetry.", "The remaining notes are on the crystal's structure and ground state.", "In its magnetic order, a distortion strains the crystal by up to 0.5%, which is averaged out in the structure that is given."]}, "run_times": {"this_property": ["r²SCAN single point with electric field gradients (8 atoms, 2,916 k-points, spin-polarised): 3.2 min on 16 vCPUs (Intel Xeon).", "r²SCAN single point with electric field gradients on a coarser k-mesh as a check (8 atoms, 1,372 k-points, spin-polarised): 3.2 min on 4 vCPUs (Intel Xeon).", "r²SCAN single point (8 atoms, 640 k-points, spin-polarised): 1.8 min on 4 vCPUs (Intel Xeon).", "Together these used 71 vCPU-minutes."]}}